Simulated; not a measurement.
{"formula": "Tl2U2S5", "space_group": "Cmce", "property": "magnetic ordering temperature, exchange couplings and magnons", "method": {"name": "r²SCAN linear response, with a classical Monte Carlo", "program": "The DFT code and UppASD 6.0.2", "known_error": "Our tests had too few crystals with such spins to give its error."}, "notes": ["These values belong to the calculated collinear order, which may well not be the real one, and another order would have others.", "The spins are turned slightly, with all the electrons free to relax, and the energy is mapped on E = −Σ J e·e over pairs of unit vectors, so a positive J favours parallel spins.", "The response is on a k-mesh of 36 points, with 372 empty bands and a smearing of 0.05 eV.", "The Curie–Weiss temperature is much rougher than an ordering temperature, and can have the wrong sign where couplings compete.", "With the same couplings, quantum spins S would have mean-field and Curie–Weiss temperatures (S + 1)/S times as large as these classical ones.", "The remaining notes are on the crystal's structure and ground state.", "A partly filled 5f shell has several states in r²SCAN, and a calculation can end in one that is up to 0.1 eV per atom above the lowest, with another gap and another ranking of the magnetic orders.", "The ground state's moments on uranium are the spins alone, without the orbital moments that spin–orbit coupling brings. The real moments on uranium, and their order, may be quite different, or they may vanish.", "r²SCAN puts the filled 5f levels of uranium too high and the empty ones too low, so the real gap may be much wider than r²SCAN's.", "With spin–orbit coupling a gap in r²SCAN+rVV10 is usually too narrow, so it needn't be nearer the real one than the gap without.", "r²SCAN+rVV10 can choose the wrong magnetic order, or give one to a crystal that really has none."], "caution": "Some of these results are doubtful; see the notes after them.", "structure": {"cell": {"a": 15.455, "b": 7.621, "c": 7.622}, "sites": [["Tl", "8d", 0.203, 0, 0], ["U", "8f", 0, 0.1622, 0.3377], ["S", "4a", 0, 0, 0], ["S", "16g", 0.1107, 0.1455, 0.6452]], "relaxed_in": "r²SCAN+rVV10", "starting_structure": "a calculated one from the Alexandria database"}, "values": {"neel_temperature_K": null}, "ground_state": {"method": "r²SCAN+rVV10", "program": "dft", "energy_above_hull_meV_per_atom": 18, "magnetic_order": "antiferromagnetic"}, "notes_on_the_results": {"notes": ["Because of the f moments of U, none of the figures below is given as a value.", "In this calculation it is an insulator. Its spins are U 1.95 μB, with what they induce around them. Spin–orbit coupling is left out, and the functional describes the f moments of U badly, so what follows may be far from the truth.", "The chief couplings in meV, each with the first atom's number of such neighbours and how their spins lie: U–U +0.24 (0.5 at 3.50 Å, opposed), +0.14 (0.5 at 3.50 Å, opposed), +2.79 (4 at 4.04 Å, half opposed), +1.20 (2 at 5.71 Å, parallel), −0.58 (1 at 7.28 Å, opposed), +0.24 (4 at 7.35 Å, half opposed), +0.02 (4 at 8.62 Å, half opposed).", "All of one atom's couplings add up to: U +3.31 meV. In such a sum each counts as positive where it favours this order. The model fades them out between 7 and 14 Å, and each sum is of the faded ones, though the chief couplings are given whole. Pairs that the crystal's symmetry relates have different couplings in this order, which no Heisenberg model on a rigid lattice would give. The couplings are therefore averaged, and then add up to: U +2.75 meV. In the model, parallel spins lie 5.8 meV per spin below this order, with the structure held.", "Cooled in UppASD, the model ends in another collinear order, 5.8 meV per spin below this order. That gain is 80.8% of the cooled state's energy. In that state the U–U pairs at 4.04 Å that are opposed in this order have a mean cosine of +1.00, and the U–U pairs at 7.28 Å that are opposed in this order have a mean cosine of +1.00. That is for the averaged couplings. With those that were calculated, a small turn lowers this order's energy markedly, so a canted state or another order may lie lower.", "In a classical Monte Carlo (UppASD) the cooled state orders at 33 K, against 55 K in mean field. That state isn't the collinear order that was calculated. Couplings from small turns may not hold so far from the calculated order, so they suggest only that turning some spins would lower it. In one direction its order has next to no stiffness, since its layers or chains are hardly coupled or since couplings cancel, and a lone layer or chain of such spins never quite orders. So the Monte Carlo's figure is only an estimate: the temperature at which the order spreads across the finite sample that was simulated, or across one of its layers. Whether and where the real crystal orders would depend on its anisotropy and on quantum fluctuations, which are left out. The Curie–Weiss temperature is +55 K for these classical spins.", "In our tests this response put near neighbours' couplings up to about 4 meV too far in favour of the order that it started from. With couplings as weak as these, that can decide whether the order is stable, and raise its temperature and its magnons' energies and speeds.", "The remaining notes are on the crystal's structure and ground state.", "The ground state's band edges weren't searched for again with spin–orbit coupling, so its gap with that may be too wide."]}, "run_times": {"this_property": ["r²SCAN single point (36 atoms, 18 k-points, spin-polarised, light settings): 30 s on 16 vCPUs (Intel Xeon).", "r²SCAN single point with exchange couplings (36 atoms, 36 k-points, spin-polarised): 46 min on 32 vCPUs (Intel Xeon).", "UppASD, classical Heisenberg Monte Carlo temperature scan with the model's ground state (8 spins and 384 couplings per cell, supercells of some thousands of spins): 38 s on 16 vCPUs (AMD EPYC).", "Together these used 25 vCPU-hours."]}}